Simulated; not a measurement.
{"formula": "BaTiSi3O9", "space_group": "P-6c2", "property": "elastic stiffness", "method": {"name": "r²SCAN, from the stresses under strains of about 1% with the atoms relaxed, at 0 K", "program": "dft", "known_error": "In our tests of r²SCAN on semiconductors and insulators without moments, the bulk modulus was typically 6% from the measured one (167 crystals), and the shear modulus 4%, mostly too high (57)."}, "notes": ["The constants are the independent ones, in Voigt's notation, with x along a and y in the plane of a and b.", "The first three moduli are a polycrystal's, as Hill's means of Reuss's and Voigt's bounds, and they give the sound speeds and the Debye temperature. The hydrostatic bulk modulus is a single crystal's, in the limit of zero pressure. The minimum conductivity is Cahill's estimate of what vibrations alone would carry in the same solid fully disordered, at high temperature, and isn't the crystal's.", "An elastically stable crystal can still have unstable vibrations.", "The remaining notes are on the crystal's structure and ground state.", "In a wide-gap oxide of Ti, V, Nb, Ta, Mo or W, the gap in r²SCAN is typically 0 to 15% below the measured edge of absorption, by our tests."], "values": {"bulk_modulus_GPa": 120, "shear_modulus_GPa": 61.6, "young_modulus_GPa": 158, "poisson_ratio": 0.28, "elastically_stable": true, "elastic_constants_GPa": {"C11": 196, "C12": 68.8, "C13": 83.5, "C33": 223, "C44": 59.3}, "density_g_per_cm3": 3.66, "hydrostatic_bulk_modulus_GPa": 120, "bulk_modulus_bounds_GPa": [120, 121], "shear_modulus_bounds_GPa": [61.5, 61.7], "universal_anisotropy_index": 0.03, "bulk_over_shear_modulus": 1.95, "young_moduli_along_x_y_z_GPa": [156, 156, 170], "linear_compressibilities_along_x_y_z_per_TPa": [3.09, 3.09, 2.17], "longitudinal_sound_speed_km_per_s": 7.44, "transverse_sound_speed_km_per_s": 4.1, "mean_sound_speed_km_per_s": 4.57, "debye_temperature_K": 573, "minimum_lattice_thermal_conductivity_W_per_m_K": 1.5}, "measured": ["The measured bulk modulus is 117.9 GPa, at 294 K, by x-ray diffraction under pressure, on a single crystal (Hejny et al., American Mineralogist, 2012).", "A bulk modulus that is fitted to volumes under pressure depends on how fast the fit lets it rise with pressure, and can be off by several per cent. At room temperature it also tends to lie below its value at 0 K.", "Measured: density 3.65 g/cm³ (benitoite, 298 K).", "Measured: density 3.7 g/cm³ (benitoite, specific gravity of natural mineral).", "Measured: density 3.6 g/cm³ (benitoite, from specific gravity)."], "structure": {"cell": {"a": 6.653, "c": 9.797}, "sites": [["Ba", "2a", 0, 0, 0], ["Ti", "2c", "1/3", "2/3", 0], ["Si", "6k", 0.448, 0.0443, 0.25], ["O", "6k", 0.4123, 0.2722, 0.25], ["O", "12l", 0.0969, 0.4211, 0.1131]], "relaxed_in": "r²SCAN", "starting_structure": "a measured one from the Crystallography Open Database"}, "ground_state": {"method": "r²SCAN", "program": "dft", "energy_above_hull_meV_per_atom": 0, "magnetic_order": "none"}, "run_times": {"this_property": ["r²SCAN relaxation in a fixed cell for the elastic constants, 5 runs (28 atoms, 75 k-points): from 14 s (2 steps) to 49 s (7 steps) on 16 vCPUs (AMD EPYC), summing to 2.4 min."]}}